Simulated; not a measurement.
{"formula": "Cs3LaBr6", "space_group": "C2/c", "property": "surface energy and band edges", "of": {"face": "(1 0 0)", "terminations": ["2 Cs, with 2 Br at 0.38 Å beneath it as cut", "3 Br, with Cs at 0.30 Å beneath it as cut"]}, "method": {"name": "r²SCAN+rVV10 on a slab", "program": "dft"}, "notes": ["The cut breaks 13.7 Cs–Br (3.51 to 4.11 Å) bonds per nm², for the two new faces together.", "The slab's two sides differ, so its energy and stress are their means, and any pair of numbers is in the order of the terminations.", "The slab is bare and stoichiometric. A learned potential (PET-OMat) chose its cut.", "The remaining notes are on the crystal's structure and ground state.", "The gap of a halide in r²SCAN+rVV10 is typically 25 to 35% too narrow, by our tests."], "caution": "Some of these results are doubtful; see the notes after them.", "values": {"mean_surface_energy_J_per_m2": null, "ionisation_energy_eV": null, "electron_affinity_eV": null}, "structure": {"cell": {"a": 28.416, "b": 8.59, "c": 13.624, "beta": 98.93}, "sites": [["Cs", "8f", 0.049, 0.2054, 0.9221], ["Cs", "8f", 0.1565, 0.1835, 0.6449], ["Cs", "8f", 0.159, 0.3238, 0.2961], ["La", "4c", 0.25, 0.25, 0], ["La", "4e", 0, 0.2985, 0.25], ["Br", "8f", 0.058, 0.2597, 0.4433], ["Br", "8f", 0.0606, 0.0561, 0.1798], ["Br", "8f", 0.0599, 0.444, 0.6991], ["Br", "8f", 0.1725, 0.038, 0.9171], ["Br", "8f", 0.17, 0.4511, 0.0308], ["Br", "8f", 0.2495, 0.1085, 0.197]], "relaxed_in": "r²SCAN+rVV10", "starting_structure": "a calculated one from the Materials Project", "slab": {"atoms": 80, "thickness_A": 28.1, "surface_cell": {"a": 8.59, "b": 13.62, "gamma": 90.0}}}, "ground_state": {"method": "r²SCAN+rVV10", "program": "dft", "energy_above_hull_meV_per_atom": 16, "magnetic_order": "none"}, "notes_on_the_results": {"notes": ["Those differ slightly, which adds to the error of any difference between the runs, and can by itself fail a check.", "As cut, the slab has an electric field inside, from a polar cut or from charge that passes between its sides, and it wasn't relaxed. Another termination of this face needn't have one. Such a field tilts a slab's levels, and makes its energy depend on its thickness. So its figures are unreliable, and none is given as a value.", "The remaining notes are on the crystal's structure and ground state.", "Another structure of this formula, one built by analogy with a form of Cs₃LaI₆, in space group P4_2/m, lies 5 meV per atom below the crystal."], "on_the_method": {"known_error": "None applies, since it gives no value."}}, "run_times": {"this_property": ["The learned potential PET-OMat, first guess at the structure, which DFT may not use (40 atoms): 13 s on 4 vCPUs (Intel Xeon).", "The learned potential PET-OMat, screening and relaxations of candidate slabs, 3 runs (at most 128 atoms): from 1.9 min (1 face) to 9.0 min (16 faces) on 16 vCPUs (Intel Xeon), summing to 13 min.", "r²SCAN+rVV10 relaxation in a fixed cell, 7 runs (cell with vacuum): from 47 s (40 atoms, 4 k-points, 5 steps) to 4.5 min (160 atoms, 2 k-points, 9 steps) on 16 vCPUs (AMD EPYC), summing to 15 min.", "r²SCAN+rVV10 single point, 19 runs: from 12 s (40 atoms, 12 k-points) to 8.9 min (80 atoms, 28 k-points, cell with vacuum) on 16 vCPUs, summing to 36 min.", "r²SCAN+rVV10 single point with band energies, 5 runs: from 12 s (40 atoms, 6 k-points, bands at 1 k-point) to 6.5 min (160 atoms, 4 k-points, bands at 14 k-points, cell with vacuum) on 16 vCPUs (AMD EPYC), summing to 13 min.", "HSE06 single point (40 atoms, 4 k-points): 21 s on 32 vCPUs (AMD EPYC).", "HSE06 single point (40 atoms, 2 k-points, cell with vacuum): 45 s on 16 vCPUs (AMD EPYC).", "r²SCAN+rVV10 single point (80 atoms, 6 k-points, cell with vacuum): 13 min on 16 vCPUs (AMD EPYC).", "r²SCAN+rVV10 single point (80 atoms, 28 k-points, cell with vacuum): 12 min on 32 vCPUs (AMD EPYC).", "Together these used 31 vCPU-hours.", "These runs were for 7 cuts of its faces together."]}}